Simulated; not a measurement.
{"formula": "BaSn3Sb2", "space_group": "C2/m", "property": "Mössbauer parameters", "of": {"nucleus": "119Sn"}, "method": {"name": "r²SCAN+rVV10", "program": "dft", "known_error": "In our tests its isomer shifts missed 27 measured ones by 0.12 mm/s on average, and its splittings were typically a quarter off, and too large for tin(II)."}, "notes": ["The parameters are for atoms at rest. Velocities are for the γ ray of 23.87 keV. The splitting has the sign of eQVzz, for the excited level's tabulated quadrupole moment Q of −132 mb (Stone, IAEA, INDC(NDS)-0833, 2021). A site's number counts its element's sites in the structure's order.", "The isomer shift is against CaSnO₃ or SnO₂, from the density at the nucleus by a straight line that is fitted to the measured shifts of 27 sites. How well it ranks similar crystals hasn't been tested.", "Spin–orbit coupling is left out, which can move the gradients at and beside Sn and Sb. In our tests it moved some heavy elements' by next to nothing, and Bi's in Bi₂Se₃ by over half."], "caution": "The crystal's structure or ground state is in some doubt; see the notes after the results.", "structure": {"cell": {"a": 19.251, "b": 4.32, "c": 9.641, "beta": 106.97}, "sites": [["Ba", "4i", 0.1191, 0, 0.0776], ["Sn", "4i", 0.0576, 0, 0.4112], ["Sn", "4i", 0.2998, 0, 0.5866], ["Sn", "4i", 0.3623, 0, 0.3212], ["Sb", "4i", 0.2286, 0, 0.8313], ["Sb", "4i", 0.5131, 0, 0.7928]], "relaxed_in": "r²SCAN+rVV10", "starting_structure": "a calculated one from the Alexandria database"}, "values": {"sites": {"Sn1": {"isomer_shift_mm_per_s": 2.74, "quadrupole_splitting_mm_per_s": 0.55, "Vzz_1e21_V_per_m2": -6.59, "asymmetry": 0.23, "Vzz_axis": "towards a neighbouring Sn"}, "Sn2": {"isomer_shift_mm_per_s": 2.61, "quadrupole_splitting_mm_per_s": 1.06, "Vzz_1e21_V_per_m2": -12.0, "asymmetry": 0.67, "Vzz_axis": "at 46° to its shortest bond (to Sn)"}, "Sn3": {"isomer_shift_mm_per_s": 2.57, "quadrupole_splitting_mm_per_s": 0.29, "Vzz_1e21_V_per_m2": -3.46, "asymmetry": 0.19, "Vzz_axis": "at 64° to its shortest bond (to Sb)"}}, "mean_isomer_shift_mm_per_s": 2.64}, "ground_state": {"method": "r²SCAN+rVV10", "program": "dft", "energy_above_hull_meV_per_atom": 79, "magnetic_order": "none"}, "notes_on_the_results": {"notes": ["By Löwdin's projections, Sn1's valence shell holds 1.64 s and 2.30 p electrons, of which the p orbital along the axis of Vzz holds 0.85 electrons, and the two across it 0.73 each on average; Sn2's valence shell holds 1.59 s and 2.44 p electrons, of which the p orbital along the axis of Vzz holds 0.91 electrons, and the two across it 0.76 each on average; Sn3's valence shell holds 1.58 s and 2.34 p electrons, of which the p orbital along the axis of Vzz holds 0.82 electrons, and the two across it 0.76 each on average. These counts move charge from anions to cations, so they compare only between sites with like neighbours, and to about 0.03 electron. In our tests an imbalance of under 0.2 electron followed the gradient poorly. In a few test crystals an s electron was worth about +3.6 mm/s of shift, and a p electron −0.4.", "The remaining notes are on the crystal's structure and ground state.", "The crystal's relaxation moved far from the starting structure."]}, "run_times": {"this_property": ["r²SCAN+rVV10 single point with electric field gradients, 2 runs (12 atoms): 28 s (525 k-points) and 28 s (240 k-points) on 16 vCPUs.", "r²SCAN+rVV10 single point (12 atoms, 240 k-points): 59 s on 16 vCPUs (Intel Xeon).", "Together these used 31 vCPU-minutes."]}}